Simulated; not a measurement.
{"film": "amorphous Ga–Zn oxide (Ga:Zn = 5:1)", "defect": "an oxygen vacancy", "method": "Plane-wave PAW DFT in VASP 6.6.1, with the potentials In_d, Ga_d_GW, Zn, O and H, at 450 eV, in a periodic amorphous cell of about 72 metal atoms, made self-consistent at the one k-point (¼, ¼, ¼). Each run begins with a rough one in PBEsol, which in a charged cell gives a BRMIX warning, as it starts from neutral atoms. Every run is a single point at a structure that r²SCAN relaxed in our DFT code, in a cell that a learned potential had quenched. A defect's structure is a minimum from a search about one site. It needn't be the lowest there, nor its charge the stable one. The cell has one defect for about 100 O, and a uniform background cancels any charge. Its O are matched to the perfect film's by the least movement, which also names any vacant site, and a distance from the defect is from the nearest of that site and its H. r²SCAN and LAK are meta-GGAs, and HSE06 is a screened hybrid. A quadrupole coupling, as NMR sees it, is C_Q = eQV_zz/h, where V_zz is the largest principal value in size of the electric field gradient at the nucleus, with the atoms at rest and no spin. η is that tensor's asymmetry, from 0 to 1, and near 1 the sign of C_Q means little. Q is 2.85783 for ²H, −25.58 for ¹⁷O, 772 for ¹¹⁵In, 107 for ⁷¹Ga and 122 for ⁶⁷Zn, in mb (Pyykkö, Mol. Phys. 116, 1328, 2018), the last good to 8%. The cores are frozen, so their polarisation is left out. The atoms described are any H, any hydroxyl's O, the nearest metal to any H on metal and, where electrons are trapped, the nearby metal or pair of metals whose spheres gain most s electrons in r²SCAN. Beside an H, those must also match the metals that hold the electrons in our DFT code. If that leaves no O or no metal, the most changed one is added, which is that within 4 Å whose 1s level the defect moves most, up or down. In, Ga and Zn count as bonded to O within 2.65, 2.35 and 2.5 Å, and to H within 2.45, 2.2 and 2.25, and H to O within 1.3.", "film's_making": "The film is modelled by 8 cubic, periodic and stoichiometric cells of 174 atoms, with no surface and no hydrogen of their own. A learned potential cooled each from a melt, at 10 K/ps from 1,900 to 700 K, at no pressure. r²SCAN relaxed the cells to zero pressure, though a cube keeps a shear stress of about 1 GPa, and aged them: it put a vacancy (neutral, and +2) or a proton at each O, or a hydride beside each metal atom, relaxed, undid that and relaxed again, and kept any form that was over 0.04 eV lower with no O–O or metal–metal bond. A wider search can still find lower ones. A sputtered or ALD film isn't made so, and its structure may differ.", "known_errors": "Against PySCF's r²SCAN with all electrons in 11 small molecules, the gradients at In, Ga and Zn were on average 10 to 12% too small with the usual potentials, and 2 to 4% with semicore ones, which free the next s and p shells. With either they were about 4% too small at O, and 3% too large at H. In four cells of amorphous InGaZnO₄, semicore potentials raised In's by 10%, Ga's by 9% and Zn's by 4%. No value here is corrected for that. In five defects' cells with the usual potentials, a cutoff of 600 eV or four k-points moved an element's in r²SCAN by under 1% on average. No larger cell was tried, and no second code has repeated a film.", "lab_check": "Against seven measured couplings of Zn, Ga and O in crystalline oxides and hydroxides, r²SCAN's median miss was 20%, which misses our bar of 15%, LAK's 20% and HSE06's 18%. r²SCAN's were 20 to 26% too small at three Ga, 43% at the one Zn, and up to 17% too large at three O. With semicore potentials, which we tried afterwards, its median miss was 18%. We found none at In or H, or in a film.", "series": "Quadrupole couplings: oxygen vacancies in amorphous Ga–Zn oxide (Ga:Zn = 5:1)", "cell": {"name": "cell 6, site 129", "atoms_with_no_defect": "Ga60 Zn12 O102", "side_Å": 12.78, "film's_density_g/cm³": 5.2}, "charge": "+2", "metals_about_the_vacant_site_in_the_perfect_film": "Ga3", "atoms_within_4_Å_of_the_defect_or_described_below,_by_their_numbers_in_this_cell,_xyz_in_Å": "the vacant site: 0.00 0.00 0.00; Ga 12: 1.23 -1.12 -0.89; O 136: 2.26 -0.51 0.54; O 161: -0.68 2.28 0.32; O 156: 0.54 -0.46 -2.47; Ga 47: 0.41 2.28 -1.25; Ga 41: 1.84 0.53 2.02; O 168: 2.04 1.50 -1.30; O 139: -1.75 -1.87 1.36; O 135: 0.34 -0.25 2.87; O 117: 0.70 -2.84 -0.45; O 95: -2.21 -1.11 -1.64; Ga 28: -1.41 -0.55 2.56; Ga 37: -1.26 -0.02 -2.75; O 120: -0.96 1.83 -2.43; O 116: 1.83 2.31 1.46; Ga 25: -0.81 -3.22 0.62; Ga 59: -2.27 2.76 -0.49; O 83: -2.36 1.07 2.55; O 99: 2.93 -1.53 -1.69; Zn 71: 2.39 0.36 -3.05; Ga 16: -3.78 -0.47 -0.87; O 86: -3.52 1.48 -0.87; Ga 58: 0.33 3.71 1.28; Ga 19: 3.12 2.45 -0.05", "about_this_form": ["The film doesn't go back once this defect is undone, so its changes include a lasting rearrangement."], "nuclei": [{"nucleus": "¹⁷O of atom 99", "is": "the most changed O within 4 Å", "neighbours_(and_how_many_O_each_metal_has)": "Ga at 1.83 Å (4 O), Ga at 1.92 Å (4 O), Ga at 1.96 Å (5 O), Zn at 2.39 Å (5 O)", "from_the_defect_Å": 3.71, "in_the_perfect_film": "Ga at 1.83 Å (4 O), Ga at 1.91 Å (5 O), Zn at 2.03 Å (5 O)", "moved_from_there_Å": 0.52, "in_the_perfect_film_in_r²SCAN": {"C_Q_MHz": 3.99, "η": 0.46}, "C_Q_MHz": {"r²SCAN": 3.31, "LAK": -3.13, "HSE06": -3.41}, "η": {"r²SCAN": 0.99, "LAK": 0.98, "HSE06": 1.0}}, {"nucleus": "⁷¹Ga of atom 12", "is": "the most changed metal within 4 Å", "neighbours": "O at 1.85, 1.85, 1.86 and 1.92 Å; nearest metal Ga at 2.81 Å", "from_the_defect_Å": 1.89, "in_the_perfect_film": "O at 1.83, 1.85, 1.85 and 1.85 Å; nearest metal Ga at 2.78 Å", "moved_from_there_Å": 0.78, "in_the_perfect_film_in_r²SCAN": {"C_Q_MHz": 14.8, "η": 0.99}, "C_Q_MHz": {"r²SCAN": 23.0, "LAK": 23.1, "HSE06": 24.2}, "η": {"r²SCAN": 0.7, "LAK": 0.7, "HSE06": 0.7}}], "other_atoms_within_4_Å": {"columns": "the atom (and its neighbours), its distance from the defect in Å, C_Q in MHz in the perfect film in r²SCAN, the same here in r²SCAN, LAK and HSE06, and η here in r²SCAN", "rows": ["O 136 (Ga3) 2.38 5.12 6.64 6.34 6.76 0.21", "O 161 (Ga3) 2.40 4.66 3.85 3.58 3.93 0.29", "O 156 (Ga2Zn, was GaZn2) 2.57 5.41 5.96 5.69 6.10 0.58", "Ga 47 (4 O) 2.63 -28.4 24.7 24.7 25.7 0.63", "Ga 41 (4 O) 2.79 -17.5 17.9 17.9 18.4 0.70", "O 168 (Ga2Zn) 2.85 5.72 5.69 5.41 5.84 0.32", "O 139 (Ga2Zn) 2.90 5.43 5.23 4.89 5.40 0.96", "O 135 (Ga3) 2.90 5.57 5.85 5.43 6.06 0.28", "O 117 (Ga3) 2.96 5.32 4.37 4.07 4.55 0.58", "O 95 (Ga3) 2.97 5.94 5.05 4.71 5.24 0.34", "Ga 28 (4 O) 2.98 -14.0 18.5 18.4 19.2 0.48", "Ga 37 (4 O) 3.03 -21.8 22.3 22.2 22.9 0.57", "O 120 (Ga3) 3.19 4.70 5.03 4.75 5.20 0.56", "O 116 (Ga3Zn) 3.29 4.75 5.03 4.84 5.14 0.62", "Ga 25 (4 O) 3.37 -15.7 -14.3 -14.2 -14.9 0.68", "Ga 59 (4 O) 3.61 -20.8 18.3 18.5 18.9 0.86", "O 83 (Ga3) 3.64 6.51 5.92 5.60 6.06 0.21", "Zn 71 (5 O) 3.89 18.5 30.1 30.9 30.3 0.20", "Ga 16 (5 O) 3.91 12.1 -10.0 -10.1 -10.4 0.89", "O 86 (Ga3) 3.92 5.05 5.05 4.80 5.18 0.67", "Ga 58 (6 O) 3.94 25.2 15.0 15.1 15.3 0.46", "Ga 19 (5 O) 3.97 -19.6 -15.7 -16.0 -16.3 0.35"]}, "run_times": ["r²SCAN ground state, with core levels and field gradients, in VASP, 2 runs (173 to 174 atoms): 408 to 518 s each on 16 vCPUs (AMD EPYC).", "LAK ground state, with core levels and field gradients, in VASP (173 atoms): 596 s on 16 vCPUs (Intel Xeon).", "HSE06 ground state, with core levels and field gradients, in VASP (173 atoms): 3,105 s on 16 vCPUs (AMD EPYC)."]}